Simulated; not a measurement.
{"material": "amorphous B₀.₉Ga₀.₁O₁.₅ on 4H-SiC", "family": "amorphous insulators on GaN and silicon carbide", "design": {"channel": "4H-SiC", "host": "B", "guest": "Ga", "share": 0.1, "nitrogen": 0}, "what": "band alignment of amorphous B₀.₉Ga₀.₁O₁.₅ on 4H-SiC(0001)", "method": "The line-up is the mean of 10 stacks in r²SCAN, and the insulator's edges are the median of 6 vibrating cells in dielectric-dependent PBE0. All were quenched with the learned potential PET-MAD. The channel's edges are HSE06's, with spin–orbit coupling. The code is our DFT code, but for the channel's lattice and spin–orbit shift and the permittivity, which are VASP's. The interfaces are abrupt, with no interlayer. A stack has a gap if r²SCAN gives it over 0.3 eV at its one k-point. The others are averaged in, and the barriers are unsound if they are the majority. The optical permittivity is from r²SCAN in VASP.", "check_against_measurements": {"summary": "Barriers for holes were compared with 18 photoemission values from three groups, mostly of simple oxides on GaN. A change of insulator within one group's values was 0.63 eV off, against 1.03 eV for predicting no change, but among the metal oxides alone it was hardly better than predicting no change. Barriers for electrons failed the same check (1.6 eV off, no better than no change), and oxynitrides, the interface's own dipole and the other properties are unchecked.", "properties": {"barrier for holes": {"bar": "missed, with an error in a change of 0.63 eV, where 0.5 was allowed and predicting no change gives 1.03", "least_change_taken_as_resolved": "0.65 eV"}}, "failed": {"barrier for electrons": "an error in a change of 1.63 eV, against a bar of 0.50 and 1.60 for predicting no change"}}, "known_limit": "Against 12 measured cases on GaN and SiC, ten of this method's conduction edges were within about 0.8 eV, as often high as low. MgO's was about 3 eV too low, and that of an oxide of Al and Ti 1.5 eV too high. So a change in the barrier for electrons between insulators was no better than predicting none.", "caveats": ["By our own rule, a cell is partly crystallised if its cations' strongest Bragg peak is over half a perfect crystal's. Glassy ones have 0.15 to 0.4 of it, and some lie between.", "The hybrid's gaps of these glasses can miss those of real films by about 2 eV either way. Silica's is 9.9 eV against a measured 8.9 (Afanas'ev and Stesmans, 2000), and MgO's barriers on GaN are 2.3 eV for holes and 0.1 for electrons, against a measured 1.2 and 2.8 (Supardan and colleagues, 2019)."], "percent_of_stacks_with_a_gap": 100.0, "channel_gap_ev": 3.137, "values": {"electron_barrier_ev": 2.274, "hole_barrier_ev": 4.047, "insulator_gap_ev": 9.458, "density_g_cm3": 1.843, "optical_permittivity": 2.046}, "standard_errors_of_sampling": {"electron_barrier_ev": 0.202, "hole_barrier_ev": 0.233, "insulator_gap_ev": 0.186, "density_g_cm3": 0.062, "optical_permittivity": 0.043}, "partly_crystallised_but_counted_with_the_rest": {"stacks": "0 of 10", "cells_of_the_glass": "0 of 6"}, "definitions": "The barrier for holes is the channel's valence edge less the insulator's, and that for electrons is the insulator's conduction edge less the channel's. By our own rule, the glass's valence edge passes over one filled level for every 20 anions, which in oxides usually puts it 0.2 to 0.7 eV under the highest, and with nitrogen can put it further. Its conduction edge passes over up to as many empty levels that are spread over fewer than ten atoms.", "run_times": ["r²SCAN and HSE06 on the channel's crystal in our DFT code (8 atoms): 8 s on 16 vCPUs (Intel Xeon).", "melt, quench and vibrations of the glass with PET-MAD, 6 runs (130 atoms): 2,469 to 3,295 s each on 4 vCPUs (AMD EPYC).", "r²SCAN relaxation of the glass in our DFT code, 6 runs (130 atoms): 175 to 1,091 s each on 16 vCPUs (AMD EPYC, Intel Xeon).", "levels of the glass in our DFT code, once with HSE06 and twice with dielectric-dependent PBE0, 6 runs (130 atoms): 273 to 951 s each on 16 vCPUs (AMD EPYC, Intel Xeon).", "melt and quench of the insulator on the channel with PET-MAD, 10 runs (305 atoms): 729 to 2,109 s each on 16 vCPUs (AMD EPYC, Intel Xeon).", "r²SCAN relaxation of the stack in our DFT code, 10 runs (401 atoms): 238 to 690 s each on 16 vCPUs (Intel Xeon)."]}